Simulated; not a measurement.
{"formula": "Pr(OH)2Cl", "space_group": "P2_1/m", "property": "effective masses", "method": {"name": "r²SCAN without spin–orbit coupling or phonons, as the bare bands' conductivity masses, averaged over each edge's carriers at 300 K", "program": "Our DFT code and BoltzTraP2 26.3.1", "known_error": "We have no test with 4f electrons in the core, and in our tests against HSE06 with spin–orbit coupling, r²SCAN's mean masses were 8% off for the electrons of 12 semiconductors and 13% off for the holes of nine, which were mostly too light."}, "notes": ["A carrier's mass is the harmonic mean over directions.", "The distance to the next band is the least at one k-point, among the states within 0.1 eV of the edge.", "Real 4f levels, which are left out, can lie within the gap, and then take the place of a band edge.", "The remaining notes are on the crystal's structure and ground state.", "Pr is calculated as trivalent, with its 4f electrons held in the core, so their moment and levels are left out. Its PAW file is pslibrary's, regenerated with an added f projector that was set by agreement with VASP.", "Pr's filled 4f level can really lie above the anions' bands, and narrow the gap greatly.", "The gap in r²SCAN is usually too narrow, unless a real 4f level lies inside it."], "structure": {"cell": {"a": 6.27, "b": 3.934, "c": 6.909, "beta": 113.68}, "sites": [["Pr", "2e", 0.1865, 0.25, 0.3639], ["O", "2e", 0.0769, 0.25, 0.6663], ["O", "2e", 0.6011, 0.25, 0.4193], ["H", "2e", 0.2043, 0.25, 0.8038], ["H", "2e", 0.6126, 0.25, 0.2842], ["Cl", "2e", 0.7468, 0.25, 0.9417]], "relaxed_in": "r²SCAN", "starting_structure": "a calculated one, made by putting other elements into a structure from the Materials Project or the Crystallography Open Database and relaxing it with the learned potential PET-OMat"}, "values": {"electron_mass_mₑ": 0.96, "electron_masses_by_direction_mₑ": {"along [101]": 0.67, "along b": 1.1, "at 8° from [10−1]": 1.4}, "electron_density_of_states_mass_mₑ": 0.96, "effective_density_of_conduction_states_at_300_K_per_cm3": 2.3e+19, "conduction_bottom_at": "Γ", "distance_to_the_next_conduction_band_eV": 0.61, "hole_mass_mₑ": 1.7, "hole_masses_by_direction_mₑ": {"along b": 1.1, "at 12° from the normal to the ab plane": 1.9, "at 12° from a": 2.7}, "hole_density_of_states_mass_mₑ": 1.8, "effective_density_of_valence_states_at_300_K_per_cm3": 6e+19, "valence_top_at": "Γ", "distance_to_the_next_valence_band_eV": 0.07}, "ground_state": {"method": "r²SCAN", "program": "our DFT code", "energy_above_hull_meV_per_atom": 0, "magnetic_order_without_4f_moments": "none"}, "notes_on_the_results": {"notes": ["The remaining notes are on the crystal's structure and ground state.", "An estimate puts this formula's other structure higher. It rests on a stored DFT result in VASP's r²SCAN, shifted by a fit to the scale of our DFT code's r²SCAN. Only the shift depends on a structure that a learned potential relaxed."]}, "run_times": {"this_property": ["Our DFT code, r²SCAN single point with band energies (12 atoms, 60 k-points, bands at 104 k-points): 8 s on 4 vCPUs (Intel Xeon).", "Our DFT code, r²SCAN single point with band energies, 4 runs (12 atoms, 60 k-points): from 7 s (bands at 263 k-points) to 11 s (bands at 320 k-points) on 16 vCPUs (Intel Xeon), summing to 36 s.", "BoltzTraP2, band interpolation and Boltzmann transport (12 atoms, 4 bands, 625 irreducible k-points): 10 s on 4 vCPUs (AMD EPYC).", "Together these used 11 vCPU-minutes."]}}